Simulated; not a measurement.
{"formula": "Fe3Al2Si3", "space_group": "P-1", "property": "spin–orbit splittings at the band edges", "method": {"name": "r²SCAN with spin–orbit coupling", "program": "dft", "known_error": "In our tests on 11 semiconductors with no atom heavier than tellurium, r²SCAN's split-off energies were typically 5% under the measured ones (in Carrier and Wei, arXiv:cond-mat/0403409), while its gaps are usually too narrow, and its spin splittings have had only one test against measurement (Sakano et al., arXiv:1205.3005)."}, "notes": ["The bands, and so the gap, were made self-consistent with spin–orbit coupling, with no atom moved.", "The crystal has an inversion, which with time reversal keeps every level twofold, so no band's spins are split.", "Coordinates of k are in the reciprocal axes of the conventional cell.", "The remaining notes are on the crystal's structure and ground state.", "In an intermetallic compound, boride, carbide or silicide of a transition metal, the gap in r²SCAN can be too wide as well as too narrow."], "structure": {"cell": {"a": 4.561, "b": 6.27, "c": 7.392, "alpha": 101.85, "beta": 106.78, "gamma": 100.58}, "sites": [["Fe", "2i", 0.0393, 0.2914, 0.4143], ["Fe", "2i", 0.1345, 0.3181, 0.0569], ["Fe", "2i", 0.3645, 0.028, 0.2328], ["Al", "2i", 0.0503, 0.6443, 0.272], ["Al", "2i", 0.4135, 0.6749, 0.0512], ["Si", "2i", 0.1802, 0.9771, 0.8876], ["Si", "2i", 0.2752, 0.0411, 0.5322], ["Si", "2i", 0.4582, 0.587, 0.6521]], "relaxed_in": "r²SCAN", "starting_structure": "a measured one from the Crystallography Open Database"}, "values": {"r²SCAN_gap_without_the_coupling_eV": 0.41, "r²SCAN_gap_with_the_coupling_eV": 0.41, "valence_top_at": "near k = (−0.35, 0.35, 0.05)", "conduction_bottom_at": "zone-boundary point k = (0, 0.5, 0)", "valence_spin_splitting_meV": 0, "valence_spin_splitting_coefficient_α_eV_Å": 0, "conduction_spin_splitting_meV": 0, "conduction_spin_splitting_coefficient_α_eV_Å": 0}, "measured": ["Measured: band gap 0.18 eV (polycrystal, Arrhenius plot of resistivity)."], "ground_state": {"method": "r²SCAN", "program": "dft", "energy_above_hull_meV_per_atom": 0, "magnetic_order": "none"}, "notes_on_the_results": {"notes": ["Without the coupling, neither edge is a threefold level that lies clear of the other bands, so no split-off energy is given."]}, "run_times": {"this_property": ["r²SCAN+SOC single point with band energies (16 atoms, 96 k-points, with a search for the band edges): 4.6 min on 16 vCPUs (AMD EPYC)."]}}